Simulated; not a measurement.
{"formula": "VO2Te", "space_group": "C2/m", "property": "magnetic moments under pressure", "method": {"name": "r²SCAN+U+rVV10 (U = 1 eV on V), from cells of slightly less and more volume with the shape and atoms relaxed, at 0 K", "program": "dft", "known_error": "In our tests of r²SCAN on three strongly magnetic metals, the net moment's fall with pressure was within 12% of the measured one in two of them, but three times too small in YFe₂, and in 29 crystals whose d ln m/d ln V was 1 or more, another meta-GGA found no magnetic order in half, and typically differed by a factor of two in the rest."}, "notes": ["The values leave out spin–orbit coupling.", "The remaining notes are on the crystal's structure and ground state.", "r²SCAN+U+rVV10 can choose the wrong magnetic order, or give one to a crystal that really has none.", "A U can give moments to a compound with one d electron that really has none, as it does the metal SrVO₃, and VO₂, whose ions really pair.", "With a U, an order of the d orbitals can distort a crystal far more than it really does."], "caution": "Some of these results are doubtful; see the notes after them.", "values": {"log_moment_slope_with_log_volume": null, "hydrostatic_bulk_modulus_GPa": null}, "structure": {"cell": {"a": 4.973, "b": 3.13, "c": 8.602, "beta": 106.71}, "sites": [["V", "2a", 0, 0, 0], ["O", "4i", 0.2698, 0, 0.8871], ["Te", "2d", 0, 0.5, 0.5]], "relaxed_in": "r²SCAN+U+rVV10 (U = 1 eV on V)", "starting_structure": "a calculated one from the Alexandria database"}, "ground_state": {"method": "r²SCAN+U+rVV10", "program": "dft", "energy_above_hull_meV_per_atom": 303, "magnetic_order": "ferromagnetic", "kind_of_order_is_decided_in_this_method": false}, "notes_on_the_results": {"notes": ["Under pressure the cell's shape doesn't follow smoothly, so the numbers that follow may be far off, and don't count as results. With 2% less and more volume (steps of 0.02 in ln V), and the shape and atoms relaxed, in the same magnetic order, the pressure changes by +0.76 and −0.62 GPa, which is a bulk modulus of 34.4 GPa. Each 1% of volume changes a by 0.12%, b by 0.05% and c by 0.85%, and the angles too. The integral of the spin density's size, which is 0.34 μB per atom, changes by +0.47% when squeezed and by −0.41% when stretched, so d ln m/d ln V is −0.22. The net moment changes by +0.004 and −0.004 μB per formula unit.", "The remaining notes are on the crystal's structure and ground state.", "The crystal's relaxation moved far from the starting structure.", "The crystal's relaxation began in space group R-3m with 4 atoms in the primitive cell, and didn't keep that symmetry.", "The magnetic order is undecided, since the lowest states are too close to rank with confidence.", "The crystal comes out as a metal with its U, which suits insulators: a U favours moments, and an order of charges or orbitals that would open a gap can be missed."]}, "run_times": {"this_property": ["r²SCAN+U+rVV10 relaxation in a fixed cell, 9 runs (4 atoms, 3,240 k-points, spin-polarised): from 32 s (1 step) to 63 s (4 steps) on 16 vCPUs (Intel Xeon), summing to 7.2 min."]}}